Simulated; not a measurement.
{"formula": "LiCrUSe4", "space_group": "Imma", "property": "Bader charges", "method": {"name": "r²SCAN, with Bader's analysis of the density", "program": "our DFT code", "known_error": "In our tests on over 100 crystals, our DFT code's and VASP's mean charges of an element differed by 0.01 e in the median, and by about 0.3 e at most, in perchlorates, where our DFT code's match a calculation with all the electrons."}, "notes": ["Sites are numbered by element in the order of the structure's list, and are given only where an element's atoms differ by 0.05 e or more.", "A Bader charge is not an oxidation state: in a salt it's usually smaller, and in an alloy it also counts how the atoms share the space.", "Our own script averages the atoms' charges, and gives any maximum of the density on a bond between two like atoms of a non-metal or metalloid to those atoms.", "Electrons between the atoms, as in an electride, count as an atom's unless the density has a maximum there.", "The values leave out spin–orbit coupling.", "The remaining notes are on the crystal's structure and ground state.", "A partly filled 5f shell has several states in r²SCAN, and a calculation can end in one that is up to 0.1 eV per atom above the lowest, with another gap and another ranking of the magnetic orders.", "The ground state's moments on uranium are the spins alone, without the orbital moments that spin–orbit coupling brings. The real moments on uranium, and their order, may be quite different, or they may vanish.", "r²SCAN puts the filled 5f levels of uranium too high and the empty ones too low, which can close a gap, and then makes its magnetic order unreliable.", "r²SCAN can give a metal moments that are too large, or that the real one lacks, and can choose the wrong order."], "caution": "The crystal's structure or ground state is in some doubt; see the notes after the results.", "values": {"mean_charges_e": {"Li": 0.89, "Cr": 1.28, "U": 1.99, "Se": -1.04}, "charges_of_unlike_sites_e": {"Se1": -1.01, "Se2": -1.07}, "mean_basin_volumes_Å3": {"Li": 4.2, "Cr": 11.2, "U": 20.7, "Se": 34.4}}, "structure": {"cell": {"a": 7.676, "b": 8.431, "c": 10.734}, "sites": [["Li", "4e", 0, 0.25, 0.6421], ["Cr", "4c", 0.25, 0.25, 0.25], ["U", "4a", 0, 0, 0], ["Se", "8h", 0, 0.0433, 0.2597], ["Se", "8i", 0.2461, 0.25, 1.008]], "relaxed_in": "r²SCAN", "starting_structure": "a calculated one from the Alexandria database"}, "ground_state": {"method": "r²SCAN", "program": "our DFT code", "energy_above_hull_meV_per_atom": 32, "magnetic_order": "ferromagnetic"}, "notes_on_the_results": {"notes": ["The remaining notes are on the crystal's structure and ground state.", "The gap depends on the magnetic order: on the k-points of the final runs in r²SCAN, an order with opposed spins at +17.6 meV per Cr or U atom has a gap of about 0.4 eV, where the given order has none.", "The ground state's bands, in r²SCAN, touch or overlap only slightly, and that functional can close a real gap.", "Spin–orbit coupling takes the ground state's density of states at the Fermi level from 0.03 to 0.08 per eV per atom."]}, "run_times": {"this_property": ["Our DFT code, r²SCAN single point with Bader charges (14 atoms, 320 k-points, spin-polarised): 99 s on 16 vCPUs (Intel Xeon)."]}}